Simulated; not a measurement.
{"formula": "Li2PuI6", "space_group": "P-31m", "property": "electric field gradients and quadrupole couplings", "method": {"name": "r²SCAN+rVV10", "program": "dft", "known_error": "In our tests on 74 crystals, none a known magnet or with a U, 83 quadrupole couplings lay typically 10% from the measured ones, but small ones can be far off, and in four salts with nearly degenerate d orbitals Fe's Mössbauer splittings were mostly 1.6 to 3 times too large."}, "notes": ["The gradients are for atoms at rest. Vzz is the tensor's principal value of largest size. A coupling is the size of eQVzz/h, for the isotope's tabulated quadrupole moment Q (Stone, IAEA, INDC(NDS)-0833, 2021).", "Spin–orbit coupling is left out, which can move the gradients at and beside Pu and I. In our tests it moved some heavy elements' by next to nothing, and Bi's in Bi₂Se₃ by over half.", "The gradients are those of the magnetic state, whose order, uneven filling of the orbitals or slight distortion can give a site a gradient or an asymmetry that the structure's symmetry forbids. Where it makes a site's atoms differ, the largest is given. An NQR line leaves out the hyperfine field of that order, which would split it.", "The remaining notes are on the crystal's structure and ground state.", "A partly filled 5f shell has several states in r²SCAN, and a calculation can end in one that is up to 0.1 eV per atom above the lowest, with another gap and another ranking of the magnetic orders.", "r²SCAN puts the filled 5f levels of plutonium too high and the empty ones too low, so the real gap may be much wider than r²SCAN's, as it was by 1.5 to 2 eV in our tests of three dioxides.", "r²SCAN+rVV10 can choose the wrong magnetic order, or give one to a crystal that really has none."], "caution": "The crystal's structure or ground state is in some doubt; see the notes after the results.", "structure": {"cell": {"a": 7.348, "c": 6.873}, "sites": [["Li", "2c", "1/3", "2/3", 0], ["Pu", "1a", 0, 0, 0], ["I", "6k", 0.3347, 0, 0.2491]], "relaxed_in": "r²SCAN+rVV10", "starting_structure": "a calculated one, made by putting other elements into a structure from the Materials Project or the Crystallography Open Database and relaxing it with the learned potential PET-OMat"}, "values": {"sites": {"Li": {"Vzz_1e21_V_per_m2": 0.0}, "Pu": {"Vzz_1e21_V_per_m2": null}, "I": {"Vzz_1e21_V_per_m2": 13.4, "asymmetry": 0.03, "Vzz_axis": "towards a neighbouring Pu", "isotope": "127I", "quadrupole_coupling_size_MHz": 224, "highest_NQR_line_MHz": 67.1}}}, "ground_state": {"method": "r²SCAN+rVV10", "program": "dft", "energy_above_hull_meV_per_atom": 4, "magnetic_order": "antiferromagnetic"}, "notes_on_the_results": {"notes": ["In 10²¹ V/m², Vzz comes out as −17.0 (asymmetry 0.01) at Pu. That isn't given as a value, since the f shell may be partly filled, and this calculation can't be relied on for which of its orbitals are filled.", "Among the atoms of I, Vzz lies along 3 different directions.", "By Löwdin's projections, I's p orbital along the axis of Vzz holds 1.68 electrons, and the two across it 1.81 each on average. These counts move charge from anions to cations, so they compare only between sites with like neighbours, and to about 0.03 electron. In our tests an imbalance of under 0.2 electron followed the gradient poorly.", "At Li, Vzz is under 0.005 in size, and is counted as zero.", "The remaining notes are on the crystal's structure and ground state.", "The ground state's moments on plutonium are the spins alone, without the orbital moments that spin–orbit coupling brings. The real moments on plutonium, and their order, may be quite different, or they may vanish.", "In its magnetic order, a distortion strains the crystal by up to 1.0% and shifts atoms by up to 0.03 Å, which is averaged out in the structure that is given."]}, "run_times": {"this_property": ["r²SCAN+rVV10 single point with electric field gradients (18 atoms, 75 k-points, spin-polarised): 74 s on 16 vCPUs (AMD EPYC).", "r²SCAN+rVV10 single point (18 atoms, 75 k-points, spin-polarised): 3.1 min on 16 vCPUs (Intel Xeon).", "Together these used 69 vCPU-minutes."]}}